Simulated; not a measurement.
{"formula": "Nb6Mo3Fe", "space_group": "P2_1/m", "property": "magnetic ground state among collinear orders", "method": {"name": "r²SCAN", "program": "dft", "known_error": "On metals of V to Ni other than oxides and halides in our tests, it told rightly whether a magnet has a net moment or is an antiferromagnet in 82 of 96, made strong magnets' net moments 14% too large on average, and gave moments to 13 of 22 that have no magnetic order. Its competing phases and elements may have used any of our builds. Put on one zero, their energies agreed within 0.13 meV per atom in nine of ten, but about one magnetic run in fifty ended in another state."}, "notes": ["The moments are spins alone, and a site's is that within a sphere whose radius is about 0.4 of its atom's shortest bond.", "A label such as Nb2 counts that element's sites, in the structure's order.", "r²SCAN puts the magnetic metals Cr, Fe and Co too low in energy beside many of their compounds, so one that has been made can seem unstable, most of all where that element is among its competing phases.", "Plain r²SCAN's moments in the antiferromagnetic metals that we tested were about right where the measured ones are large, but 1 to 2 μB too high where those are about 2 μB or less. Plain r²SCAN also gives moments, small or large, to many metals that have no magnetic order."], "caution": "Some of these results are doubtful; see the notes after them.", "structure": {"cell": {"a": 7.866, "b": 4.546, "c": 9.65, "beta": 106.14}, "sites": [["Nb", "2e", 0.0442, 0.25, 0.3978], ["Nb", "2e", 0.2561, 0.25, 0.9976], ["Nb", "2e", 0.3497, 0.25, 0.2961], ["Nb", "2e", 0.4474, 0.25, 0.6027], ["Nb", "2e", 0.6479, 0.25, 0.1929], ["Nb", "2e", 0.8564, 0.25, 0.8054], ["Mo", "2e", 0.1547, 0.25, 0.703], ["Mo", "2e", 0.7482, 0.25, 0.5002], ["Mo", "2e", 0.947, 0.25, 0.0987], ["Fe", "2e", 0.5517, 0.25, 0.8995]], "relaxed_in": "r²SCAN", "starting_structure": "a calculated one from the Alexandria database"}, "values": {"magnetic_order": "antiferromagnetic", "kind_of_order_is_decided_in_this_method": true, "net_moment_μB_per_formula_unit": 0.0, "site_moments_μB": {"Nb2": [0.24, -0.24], "Nb3": [0.06, -0.06], "Nb4": [0.09, -0.09], "Nb5": [0.25, -0.25], "Nb6": [0.07, -0.07], "Fe": [2.22, -2.22]}, "list_of_orders": [{"order": "the ground state's order (spins opposed in none of the Fe–Fe pairs at 3.24 Å, all at 7.14 Å and all at 7.85 Å)", "energy_meV_per_magnetic_atom": -14.2}, {"order": "spins opposed in none of the Fe–Fe pairs at 3.24 Å, all at 7.14 Å and none at 7.85 Å", "energy_meV_per_magnetic_atom": -0.7}, {"order": "parallel spins", "energy_meV_per_magnetic_atom": 0}, {"order": "spins opposed in none of the Fe–Fe pairs at 3.24 Å, none at 7.14 Å and all at 7.85 Å", "energy_meV_per_magnetic_atom": 7.1}, {"order": "spins opposed in all of the Fe–Fe pairs at 3.24 Å, none at 7.14 Å and none at 7.85 Å", "energy_meV_per_magnetic_atom": 90}]}, "ground_state": {"method": "r²SCAN", "program": "dft", "energy_above_hull_meV_per_atom": 49}, "notes_on_the_results": {"notes": ["By their coarse meshes of k-points, the list's energies can be several meV off.", "Spins are parallel out to 4.55 Å, and opposed in all of the Fe–Fe pairs at 7.15 Å and in none at 7.20 Å. The spins form alternating (101) layers, 5.2 Å apart.", "This is the lowest state found from 15 collinear starts. The list's distances and energies, per Fe, are from rougher runs with fewer k-points, on the structure relaxed from parallel spins. With the two compared states relaxed and with the full k-points, this state lies 12.2 meV per Fe below parallel spins. The list leaves out further states, from +23 up."]}}